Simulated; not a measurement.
{"formula": "RhI2Br", "space_group": "C2/m", "property": "spin–orbit splittings at the band edges", "method": {"name": "r²SCAN with spin–orbit coupling", "program": "dft", "known_error": "In our tests on 11 semiconductors with no atom heavier than tellurium, r²SCAN's split-off energies were typically 5% under the measured ones (in Carrier and Wei, arXiv:cond-mat/0403409), while its gaps are usually too narrow, and its spin splittings have had only one test against measurement (Sakano et al., arXiv:1205.3005)."}, "notes": ["The bands, and so the gap, were made self-consistent with spin–orbit coupling, with no atom moved.", "The crystal has an inversion, which with time reversal keeps every level twofold, so no band's spins are split.", "Coordinates of k are in the reciprocal axes of the conventional cell."], "caution": "The crystal's structure or ground state is in some doubt; see the notes after the results.", "structure": {"cell": {"a": 6.719, "b": 11.364, "c": 6.748, "beta": 108.17}, "sites": [["Rh", "4g", 0, 0.1636, 0], ["I", "8j", 0.2451, 0.3255, 0.2326], ["Br", "4i", 0.2108, 0, 0.2241]], "relaxed_in": "r²SCAN+rVV10", "starting_structure": "a calculated one, made by putting other elements into a structure from the Materials Project or the Crystallography Open Database and relaxing it with the learned potential PET-OMat"}, "values": {"r²SCAN_gap_without_the_coupling_eV": 1.06, "r²SCAN_gap_with_the_coupling_eV": 1.05, "valence_top_at": "near k = (0.26, 0.99, −0.21)", "conduction_bottom_at": "near k = (0.11, 1, 0.37)", "valence_spin_splitting_meV": 0, "valence_spin_splitting_coefficient_α_eV_Å": 0, "conduction_spin_splitting_meV": 0, "conduction_spin_splitting_coefficient_α_eV_Å": 0}, "ground_state": {"method": "r²SCAN+rVV10", "program": "dft", "energy_above_hull_meV_per_atom": 4, "magnetic_order": "none"}, "notes_on_the_results": {"notes": ["Without the coupling, neither edge is a threefold level that lies clear of the other bands, so no split-off energy is given.", "The remaining notes are on the crystal's structure and ground state.", "In our tests on compounds of Rh, Ir, Pd, Pt or Au with oxygen or a halogen, so narrow a gap in r²SCAN+rVV10 was typically 45 to 65% narrower than HSE06's, which may itself be too wide."]}, "run_times": {"this_property": ["r²SCAN single point, 2 runs (8 atoms): 14 s (36 k-points) and 28 s (180 k-points) on 4 vCPUs (Intel Xeon).", "r²SCAN single point with band energies, 3 runs (8 atoms, 36 k-points): from 20 s (bands at 48 k-points) to 35 s (bands at 89 k-points) on 4 vCPUs (Intel Xeon), summing to 82 s.", "r²SCAN+SOC single point with band energies (8 atoms, 36 k-points, with a search for the band edges over many further k-points): 10 s on 16 vCPUs (Intel Xeon).", "Together these used 11 vCPU-minutes."]}}